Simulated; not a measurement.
{"formula": "Gd3Ga5O12", "space_group": "Ia-3d", "property": "the elastic constants, and the bulk, shear and Young's moduli", "method": {"name": "small strains, starting from the crystal as relaxed in LDA", "program": "our DFT code", "run_in": "LDA", "as_run": ["Our DFT code strained the relaxed crystal, in LDA."], "in_general": "The cell is strained slightly along each independent direction, its atoms are relaxed, and the elastic constants are read from the stresses, in the ground state's own method and magnetic order. The moduli are Hill's means for a dense polycrystal at 0 K. They say how a perfect crystal gives at first, and nothing of when it yields or breaks. Our DFT code, VASP or ABINIT gives the forces and stresses, and our own scripts fit the constants to them. Outside our DFT code they also relax the atoms, and they correct VASP's stress for its cutoff."}, "notes": ["Our DFT code strained the relaxed crystal, in LDA."], "structure": {"cell": {"a": 12.22}, "sites": [["Gd", "24c", 0.125, 0, 0.25], ["Ga", "16a", 0, 0, 0], ["Ga", "24d", 0.375, 0, 0.25], ["O", "96h", 0.0283, 0.0552, 0.6493]], "relaxed_in": "LDA", "starting_structure": "a measured one from the Crystallography Open Database"}, "values": {"bulk_modulus_in_GPa": 182, "shear_modulus_in_GPa": 86, "Young's_modulus_in_GPa": 222}, "notes_on_the_results": {"notes": ["Elastic constants in GPa (atoms relaxed under strains of about 1%, averaged over magnetic domains): C₁₁ = 293, C₁₂ = 127, C₄₄ = 87.3.", "A polycrystal, by Hill's mean: bulk modulus 182 GPa, shear modulus 85.5 GPa, Young's modulus 222 GPa, Poisson's ratio 0.30."]}, "run_times": {"this_calculation": ["Our DFT code, LDA relaxation in a fixed cell for the elastic constants, 5 runs (80 atoms, 3×3×3 k-mesh, spin-polarised): from 3.5 min (3 steps) to 20 min (5 steps) on 16 vCPUs (AMD EPYC), summing to 65 min."]}}